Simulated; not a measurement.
{"formula": "Ta4Nb5Pd", "space_group": "P4/mmm", "property": "plasma frequency and Fermi velocity", "method": {"name": "r²SCAN", "program": "The DFT code and BoltzTraP2 26.3.1", "known_error": "In our tests on 28 metals, its plasma frequencies missed the measured ones by 13% in the median and were mostly too high, most of all in the magnets Fe and FeSn, at 1.7 and 2.6 times the measured."}, "notes": ["BoltzTraP2 interpolated the bands from 304 irreducible k-points. The sums over the Fermi surface are at 300 K, without spin–orbit coupling. The plasma frequency is Drude's, unscreened. All electrons are taken to have one mean free path λ, which isn't calculated. Correlations that make electrons heavier are left out."], "values": {"plasma_frequency_eV": 5.62, "rms_fermi_velocity_1e5_m_per_s": 4.51, "resistivity_times_mean_free_path_1e-16_ohm_m2": 7.64, "lowest_plasma_frequency_eV": 4.13, "highest_plasma_frequency_eV": 6.23, "resistivity_times_mean_free_path_along_best_axis_1e-16_ohm_m2": 6.16, "resistivity_times_mean_free_path_along_worst_axis_1e-16_ohm_m2": 14.7}, "structure": {"cell": {"a": 3.301, "c": 16.28}, "sites": [["Ta", "2g", 0, 0, 0.1005], ["Ta", "2g", 0, 0, 0.304], ["Nb", "1c", 0.5, 0.5, 0], ["Nb", "2h", 0.5, 0.5, 0.2049], ["Nb", "2h", 0.5, 0.5, 0.4012], ["Pd", "1b", 0, 0, 0.5]], "relaxed_in": "r²SCAN", "starting_structure": "a calculated one from the Alexandria database"}, "ground_state": {"method": "r²SCAN", "program": "dft", "energy_above_hull_meV_per_atom": 53, "magnetic_order": "none"}, "notes_on_the_results": {"notes": ["The plasma frequency is 6.23 eV in the ab plane and 4.13 along c, with a root mean square of 5.62. On their own k-mesh, these sums have 1.05 states per eV and atom at the Fermi level.", "The resistivity times λ is 6.16 × 10⁻¹⁶ Ω m² in the ab plane and 14.7 along c, with a harmonic mean of 7.64."]}, "run_times": {"this_property": ["r²SCAN single point with band energies (10 atoms, 288 k-points, bands at 56 k-points): 17 s on 4 vCPUs (AMD EPYC).", "r²SCAN single point with band energies, 4 runs (10 atoms, 288 k-points): from 13 s (bands at 128 k-points) to 22 s (bands at 320 k-points) on 16 vCPUs (AMD EPYC), summing to 70 s.", "BoltzTraP2, band interpolation and Boltzmann transport, 3 runs (10 atoms, 13 bands): from 7 s (56 irreducible k-points) to 10 s (304 irreducible k-points) on 4 vCPUs (AMD EPYC), summing to 24 s.", "Together these used 21 vCPU-minutes."]}}